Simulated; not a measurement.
{"formula": "MgCuP", "space_group": "Pnma", "property": "point defect", "of": {"defect": "Ni on Mg's site"}, "method": {"name": "HSE06 supercell at one k-point, with the atoms held where r²SCAN left them after a search in PBEsol, and corrected for its size", "program": "VASP 6.6.1, with our DFT code for the band gap and the permittivities, and pydefect 0.10.1 for the correction", "known_error": "Twelve levels of V to Ni in five semiconductors, none an oxide or halide, lay 0.2 eV too near the valence band on average and up to 0.75."}, "notes": ["Charges from +2 to −2 were calculated, in a supercell of 48 atoms whose images lie 9.6 Å apart. There, at one mean-value k-point, away from Γ, VASP relaxed 23 defect structures with PBEsol, and then, with r²SCAN, the best at each charge that the defect held. A relaxation stops, often at its first step in the second functional, once it is predicted to gain under 4 meV more in the first or 8 meV in the second, and that gain is counted. One that runs out of steps may have up to 50 meV left. The size correction (after Kumagai and Oba) uses a static permittivity of 20 to 23 by axis.", "Where Ni has a partly filled d or f shell, its levels are less sure, since its structures and spins are r²SCAN's, and a hybrid too can misplace such a shell.", "An electron that might trap itself beside it wasn't sought. Only the nearest neighbours are listed, so longer bonds may be left out."], "caution": "Some of these results are doubtful; see the notes after them.", "structure": {"cell": {"a": 6.494, "b": 3.824, "c": 7.089}, "sites": [["Mg", "4c", 0.0311, 0.25, 0.1802], ["Cu", "4c", 0.1253, 0.25, 0.5615], ["P", "4c", 0.2537, 0.25, 0.8785]], "relaxed_in": "r²SCAN", "starting_structure": "a calculated one from the Materials Project"}, "values": {"host_band_gap_eV": 0.49, "stable_charges": [0, -1], "further_charges_may_be_stable": true, "transition_levels": [{"charges": "0/-1", "above_valence_band_eV": null, "below_conduction_band_eV": null}]}, "ground_state": {"method": "r²SCAN", "program": "our DFT code", "energy_above_hull_meV_per_atom": 0, "magnetic_order": "none"}, "notes_on_the_results": {"notes": ["VASP then ran HSE06 on three of the defect's structures and on the perfect cell, with the atoms held. Those are the states that were stable in r²SCAN or might become so, and the hybrid hasn't tested any other charge. The valence-band top is the perfect cell's highest level, moved by r²SCAN's step from its k-point to the true top, and the gap of 0.5 eV is HSE06's by our DFT code.", "As the Fermi level rises through the gap, the defect's charge goes from 0 to −1. (0/−1) isn't settled: at a charge of 0, a further hole may well be held like the one before it, but this method can't show by how much. It isn't known whether the defect can turn positive.", "Counting from the valence-band top, the study from r²SCAN's energies, in the same gap, has (0/−1) at 0.13 eV. Not all of that study's levels are settled.", "At a charge of −1, with one unpaired electron and 84% of the atoms' spin on one Ni, it has 3 P at 2.29 to 2.34 Å, 1 Mg at 2.53 Å and 3 Cu at 2.55 Å, where Mg had 5 P at 2.58 to 2.75 Å and 6 Cu at 2.77 to 3.14 Å (of which 3 Cu are now 3.17 to 4.01 Å away and 2 P are now 3.48 to 3.51 Å away), and lies 1.0 Å off the site.", "These further numbers aren't settled. By HSE06's own states, at 0, −1 and −2, (0/−1) lies 0.04 eV inside the valence band. The energy of so spread a hole depends on the cell. At its one k-point, the perfect crystal's highest filled level lies 0.46 eV below the valence-band top, and the hole gains up to 0.19 eV by exchange with itself.", "The remaining notes are on the crystal's structure and ground state.", "In r²SCAN, a gap as narrow as this crystal's is often half the real one, or less."]}, "run_times": {"this_property": ["Our DFT code, r²SCAN single point (12 atoms, 54 k-points): 8 s on 4 vCPUs (AMD EPYC).", "Our DFT code, HSE06 single point with band energies (12 atoms, 108 k-points, bands at 3 k-points): 89 s on 16 vCPUs (AMD EPYC).", "Our DFT code, r²SCAN single point with band energies (12 atoms, 108 k-points, bands at 4 k-points): 9 s on 4 vCPUs (AMD EPYC).", "Our DFT code, r²SCAN DFPT Γ-point phonons, permittivity and Born charges with their ground state (12 atoms, 128 k-points, 432-point k-mesh for the density and further k-points of its own for the field's response): 1.9 min on 16 vCPUs (AMD EPYC).", "pydefect, finite-size charge corrections, 29 runs: 2 to 4 s each on 4 vCPUs, summing to 79 s.", "Its runs, timed or not, include those on the perfect crystal, and the semilocal search for the defect's structures."]}}